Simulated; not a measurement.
{"series": "Core levels after adsorption of chlorinating gases on amorphous Al₂O₃ with 7.2 F per nm²", "what_changes": "the gas", "about": "These values are gathered from the members' own records, and the series may have further members that aren't given here. A pair of members is compared in the methods that have both. The methods disagree on it if two put it in opposite orders, each by more than any stated margin, and it's otherwise too close to tell if one is within that margin. Signs are counted likewise. A percentage is null where the mean size is within the margin. Agreement between methods doesn't show that they're right.", "quantities": [{"quantity": "Cl 2p3/2 binding energy from the clean face's vacuum level, in eV", "methods_and_checks": ["Plane-wave PAW DFT in VASP 6.6.1, as the difference of total energies with and without a core hole, corrected on a surface for the hole's periodic images. Each functional takes the same structure, which r²SCAN+rVV10 in our DFT code relaxed, mostly from a learned potential's proposal. Each element's binding energies are tied to one measured line, so the functionals' agreement on their size shows little, and it's their changes between members that test them. The runs have a frozen core, and on our test molecules r²SCAN's 2p shifts of Al, Si, P and S were on average 6 to 7% larger than all-electron PySCF's, by up to 0.6 eV, and some metals' were off by as large a share or more. A small shift whose initial- and final-state parts nearly cancel can be off by a larger one. A member with unlike atoms of an element gives the sort that its note names. Unless the quantity names an element, that atom can be of another element from one member to the next, as the one that binds comes first. Outside metals each face has its own zero, its vacuum level, so a change of binding energy between faces includes that of their potentials, and spectra wouldn't show it as it stands. Members can differ in their site and coverage, and their own records have the known errors."], "members": [{"member": "HCl", "note": "2p3/2 of Cl in HCl, bonded to H, and to Al of the surface; its sort is unchecked against measurements", "r²SCAN": 207.09, "HSE06": 207.13, "PBEsol": 207.01}, {"member": "Cl2", "note": "2p3/2 of Cl in Cl2, bonded to Cl, and to Al of the surface; its own record has a doubt; its sort is unchecked against measurements. Its energy was slow to settle, probably as electrons drifted into a level that the hole pulls down, so every functional's value may include some or all of that transfer. Its values, but for PBEsol's, are from a second start, which stops sooner, with less transfer of electrons, and where a transfer is real the first may be the better.", "HSE06": 207.99, "PBEsol": 207.69}, {"member": "BCl3", "note": "2p3/2 of Cl in BCl3, bonded to B, and to Al of the surface; the mean of 1 at 206.03 and 1 at 206.18 in r²SCAN; its own record has a doubt; its sort is unchecked against measurements", "r²SCAN": 206.11, "HSE06": 206.14, "PBEsol": 206.08}]}, {"quantity": "shift of the named atom's line from the free molecule's, in eV", "methods_and_checks": ["Plane-wave PAW DFT in VASP 6.6.1, as the difference of total energies with and without a core hole, corrected on a surface for the hole's periodic images. Each functional takes the same structure, which r²SCAN+rVV10 in our DFT code relaxed, mostly from a learned potential's proposal. Each element's binding energies are tied to one measured line, so the functionals' agreement on their size shows little, and it's their changes between members that test them. The runs have a frozen core, and on our test molecules r²SCAN's 2p shifts of Al, Si, P and S were on average 6 to 7% larger than all-electron PySCF's, by up to 0.6 eV, and some metals' were off by as large a share or more. A small shift whose initial- and final-state parts nearly cancel can be off by a larger one. A member with unlike atoms of an element gives the sort that its note names. Unless the quantity names an element, that atom can be of another element from one member to the next, as the one that binds comes first. Outside metals each face has its own zero, its vacuum level, so a change of binding energy between faces includes that of their potentials, and spectra wouldn't show it as it stands. Members can differ in their site and coverage, and their own records have the known errors."], "members": [{"member": "HCl", "note": "2p3/2 of Cl in HCl, bonded to H, and to Al of the surface; counted from free HCl's Cl bonded to H; its sort is unchecked against measurements", "r²SCAN": -0.29, "HSE06": -0.26, "PBEsol": -0.38}, {"member": "Cl2", "note": "2p3/2 of Cl in Cl2, bonded to Cl, and to Al of the surface; counted from free Cl2's Cl bonded to Cl; its own record has a doubt; its sort is unchecked against measurements. Its energy was slow to settle, probably as electrons drifted into a level that the hole pulls down, so every functional's value may include some or all of that transfer. Its values, but for PBEsol's, are from a second start, which stops sooner, with less transfer of electrons, and where a transfer is real the first may be the better.", "HSE06": 0.1, "PBEsol": -0.22}, {"member": "BCl3", "note": "1s of B in BCl3, bonded to 3 Cl, and to O of the surface; counted from free BCl3's B bonded to 3 Cl; its own record has a doubt; its sort is unchecked against measurements", "r²SCAN": -0.54, "HSE06": -0.54, "PBEsol": -0.57}]}, {"quantity": "shift from the substrate's own line, of a surface atom that the species has changed, in eV", "methods_and_checks": ["Plane-wave PAW DFT in VASP 6.6.1, as the difference of total energies with and without a core hole, corrected on a surface for the hole's periodic images. Each functional takes the same structure, which r²SCAN+rVV10 in our DFT code relaxed, mostly from a learned potential's proposal. Each element's binding energies are tied to one measured line, so the functionals' agreement on their size shows little, and it's their changes between members that test them. The runs have a frozen core, and on our test molecules r²SCAN's 2p shifts of Al, Si, P and S were on average 6 to 7% larger than all-electron PySCF's, by up to 0.6 eV, and some metals' were off by as large a share or more. A small shift whose initial- and final-state parts nearly cancel can be off by a larger one. A member with unlike atoms of an element gives the sort that its note names. Unless the quantity names an element, that atom can be of another element from one member to the next, as the one that binds comes first. Outside metals each face has its own zero, its vacuum level, so a change of binding energy between faces includes that of their potentials, and spectra wouldn't show it as it stands. Members can differ in their site and coverage, and their own records have the known errors."], "members": [{"member": "HCl", "note": "2p3/2 of surface Al bonded to F and 4 O, and to Cl of the species; its sort is unchecked against measurements", "r²SCAN": 0.75, "HSE06": 0.74, "PBEsol": 0.67}, {"member": "Cl2", "note": "2p3/2 of surface Al bonded to F and 4 O, and to Cl of the species; its sort is unchecked against measurements", "r²SCAN": 0.76, "HSE06": 0.75, "PBEsol": 0.67}, {"member": "BCl3", "note": "2p3/2 of surface Al bonded to 3 O and F, and to Cl of the species; its own record has a doubt; its sort is unchecked against measurements", "r²SCAN": 0.45, "HSE06": 0.43, "PBEsol": 0.4}], "agreement": {"margin": 0.1, "all methods": {"on_each_member's_sign": {"agree": 3, "disagree": 0}, "on_each_pair's_order": {"agree": 2, "disagree": 0, "too_close_to_tell": 1}}, "HSE06 against r²SCAN": {"on_each_member's_sign": {"agree": 3, "disagree": 0}, "on_each_pair's_order": {"agree": 2, "disagree": 0, "too_close_to_tell": 1}, "mean_difference": -0.0133, "mean_absolute_difference_as_percent_of_the_mean_size": 2.0, "mean_absolute_difference_in_changes_between_members_as_percent_of_their_mean_size": 3.2}, "PBEsol against r²SCAN": {"on_each_member's_sign": {"agree": 3, "disagree": 0}, "on_each_pair's_order": {"agree": 2, "disagree": 0, "too_close_to_tell": 1}, "mean_difference": -0.0733, "mean_absolute_difference_as_percent_of_the_mean_size": 11.2, "mean_absolute_difference_in_changes_between_members_as_percent_of_their_mean_size": 12.9}}}]}